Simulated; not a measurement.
{"formula": "SnV2Cl6", "space_group": "C2/m", "property": "orbital make-up of the electronic states", "method": {"name": "r²SCAN+U+rVV10 (U = 1 eV on V), with Löwdin's projections of the states", "program": "our DFT code", "known_error": "In our tests on eleven compounds of Cr to Ni, VASP's U, which acts on other orbitals than our DFT code's, gave the d states 1 to 9 points more of the valence edge, in one made the lowest empty state another band's, and moved the d states' centre up by up to 0.4 eV and the anion's p down by up to 0.6 in the five where those were compared, while another choice of orbitals often changes a share by 10 to 60% of itself."}, "notes": ["Our DFT code projects the states on free atoms' orbitals, made orthogonal by Löwdin's method, and our own script averages over energy, so counts and shares are approximate.", "A shell's centre is the mean energy of the middle 80% of its filled states, over all its element's atoms, and its marks are the means around their 10% and 90% points. Its count includes its share of the bonds, so a formally empty shell has one too.", "Energies are from the valence-band top, and states are counted down to −17 eV. A shell may have gaps between its marks, so its centre is a mean and needn't be a level. Weight in a distant band can pull a mark far out, and the centre too.", "The U lowers the filled states of the shell that it acts on and raises the empty ones, so these figures depend on its size.", "The shares of the highest filled and the lowest empty state are means over any states that are degenerate with them. Those within 0.3 eV can differ, since a flatter band nearby can outweigh that state.", "The rest of the states lies in shells that aren't named, such as most elements' outer s, or in no orbital, as between the atoms. Most metals' empty p shells aren't projected on, so their neighbours' counts and shares take in part of that weight.", "These states are calculated without spin–orbit coupling, which would split Sn 5p.", "The remaining notes are on the crystal's structure and ground state.", "In our tests on five chlorides and bromides, the gap in r²SCAN with a U was up to 1.5 eV too narrow.", "r²SCAN+U+rVV10 can choose the wrong magnetic order, or give one to a crystal that really has none."], "values": {"filled_shells": {"Sn 5s": {"electrons_per_atom": 2.0, "centre_eV": -5.53, "lower_mark_eV": -8.3, "upper_mark_eV": -1.2}, "Sn 5p": {"electrons_per_atom": 1.3, "centre_eV": null, "lower_mark_eV": null, "upper_mark_eV": -3.5}, "V 3d": {"electrons_per_atom": 3.6, "centre_eV": -1.1, "lower_mark_eV": -4.5, "upper_mark_eV": -0.2}, "Cl 3p": {"electrons_per_atom": 5.5, "centre_eV": -3.96, "lower_mark_eV": -5.3, "upper_mark_eV": -2.6}}, "shares_within_0.3_eV_of_the_valence_band_top_percent": {"V 3d": 74, "Cl 3p": 20, "Sn 5s": 4, "Sn 5p": 1, "the rest": 1}, "shares_within_0.3_eV_of_the_conduction_band_bottom_percent": {"Sn 5p": 64, "Cl 3p": 19, "V 3d": 8, "the rest": 9}, "shares_of_the_highest_filled_state_percent": {"V 3d": 71, "Cl 3p": 23, "Sn 5s": 5, "the rest": 1}, "shares_of_the_lowest_empty_state_percent": {"Sn 5p": 63, "Cl 3p": 25, "V 3d": 4, "the rest": 9}}, "structure": {"cell": {"a": 13.605, "b": 3.743, "c": 8.847, "beta": 101.32}, "sites": [["Sn", "2a", 0, 0, 0], ["V", "4i", 0.3249, 0, 0.6538], ["Cl", "4i", 0.0489, 0, 0.3283], ["Cl", "4i", 0.3015, 0, 0.367], ["Cl", "4i", 0.3429, 0, 0.9402]], "relaxed_in": "r²SCAN+U+rVV10 (U = 1 eV on V)", "starting_structure": "a calculated one from the Alexandria database"}, "ground_state": {"method": "r²SCAN+U+rVV10", "program": "our DFT code", "energy_above_hull_meV_per_atom": 61, "magnetic_order": "antiferromagnetic"}, "notes_on_the_results": {"notes": ["Part of Sn 5p lies far down, among the s bands, which pull its lower mark down to −16.1 eV, and can pull its centre too, which comes out at −6.31 eV, so neither is given as a value."]}, "run_times": {"this_property": ["Our DFT code, r²SCAN+U+rVV10 single point with density of states (9 atoms, 147 k-points, 1,575-point k-mesh for the density of states, spin-polarised): 2.2 min on 16 vCPUs (Intel Xeon)."]}}